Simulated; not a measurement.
{"step": "Rh(EtCp)(CO)2* → Rh(CO)2* + (EtCp)*", "abbreviations": {"EtCp": "ethylcyclopentadienyl, C7H9"}, "face": "Rh(111)", "about": "Part of a network of reactions for the thermal atomic layer deposition of Rh on itself. The slab was cut from the crystal at rev-vdW-DF2's lattice (a = 3.811 Å), and is 6.6 Å thick, with its lowest 50% of atoms held. In rev-vdW-DF2's tests of this slab with Cl, CO and an adatom, a finer k-mesh than the energies' moved an energy of adsorption by up to 0.01 eV (0.6%), a wider cell (where the site was the same) by 0.04 eV (2.1%), and more held layers by 0.06 eV (3.0%), where the percentages are of those energies' mean size. The clean slab has no moment in rev-vdW-DF2, but r²SCAN+rVV10 has a magnetic state that is 3 meV an atom lower, which isn't used.", "method": "Plane-wave PAW DFT in our DFT code. rev-vdW-DF2 made the structures and vibrations, from starts that learned potentials proposed, and r²SCAN+rVV10, optB88-vdW and RPBE are single points on those structures. optB88-vdW is close kin to rev-vdW-DF2, so their agreement shows little. RPBE has no dispersion, so it binds large fragments too weakly, to the slab and to each other. A star marks what is adsorbed. Energies are electronic, with no zero-point energy unless they say so. PET-MAD ran with D3 dispersion. The slab is Rh100, with its lowest 50 atoms held, in a cell of 1.57 nm² by 27.5 Å, with a dipole correction. Its k-mesh is 2×2 shifted for structures and 3×3 for energies, which are extrapolated from a Gaussian smearing of 0.2 eV. Each energy had a search for lower electronic states. rev-vdW-DF2's also tested for a magnet, and the other methods have spin only where it found one. In a bond or a structure the slab's atoms are marked (s) and the layer's (l), and z is from the slab's highest atom under the layer alone. Atoms count as bonded within 1.22 times the sum of their covalent radii plus 0.1 Å, and hollows of different stacking aren't told apart. Wavenumbers are with the slab held still, so by the reduced mass the stretch of a bond to one of its atoms is too low, by up to about half where that atom is much the lighter. The layer is held still too, so the stretch of a heavy atom's bond to one of its light atoms can be several times too low. The layer's copies are spectators, and whatever the equation names is added to them. Every structure has that same count, which stay whole on the slab but are arranged anew, and its energy is taken against the layer alone, as its own search arranged it, which needn't be the lowest way. What is added can squeeze the spectators into the rest of a small cell, which can cost more than on a wide face at this coverage. Only a metal atom that is added, bare or in a complex, may bond to spectators, and not if one of its ligands is their like. Any other bond to one counts as another species, and so as another step. Whether such a layer would form, or last at a process's temperature, isn't tested here. Each reactant and product is at its lowest found, in a cell of its own with the whole layer. But Rh(EtCp)(CO)2* was sought by landing the free molecule, so a lower form may lie behind a barrier. A path may pass through such a form, and the values still count from the given one.", "the_layer_alone_in_rev-vdW-DF2": {"copies_by_their_bonds": {"O to 3 Rh": 16}}, "search": "The learned potential PET-MAD began 32 scans, tried tops in 64 further arrangements of the spectators, and refined the lowest. Another search began from a low pose of Rh(EtCp)(CO)2* that DFT had relaxed. DFT tried only the lowest few paths, and a lower one may exist. Moves between sites, of the spectators too, are taken to be faster than the step.", "known_errors": ["Against 15 barriers of small molecules on Ru, Rh, Ir and NiAl, derived from measurements (three are those of functionals that match molecular beams, one of them RPBE), the mean absolute error was 0.41 eV (46% of the mean size) in rev-vdW-DF2, 0.50 (55%) in r²SCAN+rVV10, 0.35 (39%) in optB88-vdW and 0.16 (18%) in RPBE. On average rev-vdW-DF2 put the 7 from the gas 0.56 eV (77%) too low, the 5 splittings on the surface 0.29 eV (31%) too low and the 3 recombinations 0.28 eV (22%) too high. In rev-vdW-DF2, 29 differences between them of over 0.2 eV (0.87 on average) were 58% off, and 86% had the right sign. So rev-vdW-DF2 missed our pass mark (0.2 eV and 25%, with differences under 50% off and 85% right in sign). RPBE met it. Trends between faces are barely tested. No measured case had a halogen, a precursor or a large ligand, or was on Mo or a silicide.", "In all 26 whole reactions that were checked against tabulated enthalpies (of metal halides, carbonyls and RuO₄), all four methods put the way from the gaseous precursor to the film too far uphill, by a mean 1.6 to 1.9 eV a molecule (47% to 57% of the mean size). Their spread doesn't show this error, and how it's shared among the steps is unknown.", "That check is of clean faces. Among spectators only two values were checked, water's binding among O on Ru and CO's barrier to burning among O on Rh (with 0.44 of a layer, against the measured 0.5), and the mean absolute error was 0.18 eV (20% of the mean size) in rev-vdW-DF2, 0.33 (37%) in r²SCAN+rVV10, 0.18 (21%) in optB88-vdW and 0.27 (30%) in RPBE. These are too few for a pass.", "A lower arrangement may exist. A fragment that is no step's reactant has seldom had such a start.", "Of 161 random states and tops on covered faces, a search twice as long from another seed found one lower by over 0.1 eV for 29 (18%), by 1.12 eV at most, and only a higher one for 25. It found one for 1 of the 2 that had none.", "In 14 random cases with no spin in the narrower cells, VASP's r²SCAN+rVV10 gave the saddles' heights over their two ends within 0.008 eV of this program's on average (1.0% of their mean size), and 0.04 eV at worst."], "outcome": "On the lowest proposed path DFT couldn't converge this step's saddle, so the barrier is only an estimate, which may be too high or too low. The top is no stationary point: DFT relaxed it with its reacting coordinates held where PET-MAD's path was highest, and with springs on any other bond within the adsorbate that was about to part. ", "top_above_the_reactants_eV": {"clean": {"rev-vdW-DF2": 0.33, "r²SCAN+rVV10": 0.23, "optB88-vdW": 0.37, "RPBE": 0.88}}, "top_above_the_free_molecule_eV": {"clean": {"rev-vdW-DF2": -3.04, "r²SCAN+rVV10": -3.66, "optB88-vdW": -3.05, "RPBE": -0.48}}, "entrance": "PET-MAD pressed the molecule through the layer onto the slab and lifted it off in several ways, and DFT relaxed only the highest point of the lowest one or two, with the height of its centre held and springs that keep its bonds from stretching far, which can raise it. A point whose layer then moved by over 0.8 Å is passed over, so the easiest way in may be lower. It lay 2.2 Å from the slab, and at -0.85 eV against the free molecule in rev-vdW-DF2. So no clear barrier over the gas was seen, but the potential may hide one further in. In rev-vdW-DF2 it takes 0.9 eV/Å to hold it there, so it's on a steep slope, and the top lies elsewhere. The layer moved by up to 0.3 Å in that relaxation, so a point further in may lie higher.", "in_rev-vdW-DF2": {"apart": {"Rh(EtCp)(CO)2*": "Rh to 3 Rh; C to 1 Rh (×2)"}, "at_the_top": {"bonds_to_the_slab_Å": {"Rh1–Rh(s)": [2.63, 3.12], "C12–Rh(s)": [2.19], "C14–Rh(s)": [2.17]}, "own_bonds_Å": {"C2–C6": 1.53, "C6–C9": 1.5, "C9–C10": 1.38, "C10–C12": 1.45, "C12–C14": 1.49, "Rh1–C16": 2.19, "C9–C16": 1.47, "C14–C16": 1.5, "Rh1–C18": 1.87, "C18–O19": 1.15, "Rh1–C20": 1.9, "C20–O21": 1.15}, "bader_charge_e": 0.65, "bader_charges_e": {"Rh1": 0.63, "C2": 0.04, "C6": 0.06, "C9": -0.02, "C10": -0.04, "C12": -0.11, "C14": -0.12, "C16": -0.08, "C18": 1.02, "O19": -1.07, "C20": 1.06, "O21": -1.07}, "work_function_eV": {"the_layer_alone": 6.56, "with_it": 5.29}, "wavenumbers_cm-1": "24 45 58 70 83 90 100 124 144 161 166 180 203 235 261 296 357 370 394 405 418 463 479 510 560 604 657 734 762 788 808 856 865 916 937 980 1006 1031 1048 1054 1123 1205 1220 1235 1263 1288 1341 1376 1435 1445 1452 1472 2007 2054 2916 2964 2978 2993 2994 3005 3029 3036 3111", "to_the_nearest_spectators_Å": ["Rh1–O(l) 2.07", "H13–O(l) 2.31", "H11–O(l) 2.43"]}}, "notes": ["In RPBE the reactant lies above the free molecule at this structure, so barriers and rates from that state mean little there."], "doubts": ["Some of these results are doubtful; see the notes after them."], "notes_on_the_results": {"doubts": ["On PET-MAD 13 of 112 starts of Rh(EtCp)(CO)2* on the clean face broke up, so it may split as it lands. Its state is only the lowest that stayed whole.", "Another path has a saddle in rev-vdW-DF2, at +0.94 eV from this top."]}, "run_times": ["a search for a fragment's layers with the learned potential PET-MAD (133 atoms): 1,316 s on 16 vCPUs (AMD EPYC).", "anneals by molecular dynamics, and relaxations with a learned potential, and not DFT (116 atoms): 147 s on one shared H100.", "relaxations with a learned potential, and not DFT (116 atoms): 1 s on one shared H100.", "rev-vdW-DF2 relaxation of a slab in our DFT code, 4 runs (116 atoms): 80 to 96 s each on 16 vCPUs (AMD EPYC).", "rev-vdW-DF2 single point on a slab in our DFT code, with a search for lower electronic states, 4 runs (116 to 137 atoms): 58 to 1,447 s each on 16 vCPUs (AMD EPYC, Intel Xeon).", "a search for a fragment's poses with the learned potential PET-MAD (121 atoms): 2,122 s on 16 vCPUs (AMD EPYC).", "a search for a step's saddles with the learned potential PET-MAD, 3 runs (121 to 137 atoms): 4,442 to 11,148 s each on 16 vCPUs (AMD EPYC, Intel Xeon).", "a search for a fragment's poses among spectators with the learned potential PET-MAD (137 atoms): 1,395 s on 16 vCPUs (AMD EPYC).", "rev-vdW-DF2 search for a saddle and its ends in our DFT code, with the learned potential PET-MAD choosing the steps, 2 runs (137 atoms): 3,499 to 11,818 s each on 16 vCPUs (AMD EPYC, Intel Xeon).", "r²SCAN+rVV10 single point on a slab in our DFT code, with a search for lower electronic states, 2 runs (116 to 137 atoms): 560 to 1,209 s each on 16 vCPUs (AMD EPYC, Intel Xeon).", "optB88-vdW single point on a slab in our DFT code, with a search for lower electronic states, 2 runs (116 to 137 atoms): 154 to 236 s each on 16 vCPUs (AMD EPYC, Intel Xeon).", "RPBE single point on a slab in our DFT code, with a search for lower electronic states, 2 runs (116 to 137 atoms): 140 to 194 s each on 16 vCPUs (AMD EPYC, Intel Xeon).", "rev-vdW-DF2 force constants of an adsorbate by finite differences in our DFT code, 4 runs (137 atoms): 1,910 to 4,545 s each on 16 vCPUs (Intel Xeon)."]}